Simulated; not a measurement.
{"formula": "Hf2SnSb3", "space_group": "P-4m2", "property": "electric field gradients and quadrupole couplings", "method": {"name": "r²SCAN", "program": "dft", "known_error": "In our tests on 74 crystals, 83 quadrupole couplings of various elements lay typically 10% from the measured ones, and within 25% four times in five, though small ones can be far off."}, "notes": ["Spin–orbit coupling is left out, which can move the gradients at and beside Hf, Sn and Sb. In our tests it moved some heavy elements' by next to nothing, and Bi's in Bi₂Se₃ by over half.", "The remaining notes are on the crystal's structure and ground state.", "r²SCAN puts grey tin, the reference for Sn, about 0.1 eV per atom too far below white tin, the metal (against the real difference in Mehl et al., arXiv:2010.07168). So a metal's formation energy can be about 0.1 eV too high for each Sn atom, as our fit to measured intermetallics also finds, with a wide scatter. That changes its energy above the hull only where elemental Sn is a competing phase."], "caution": "Some of these results are doubtful; see the notes after them.", "values": {"sites": null}, "structure": {"cell": {"a": 4.063, "c": 8.662}, "sites": [["Hf", "2g", 0, 0.5, 0.2661], ["Sn", "1a", 0, 0, 0], ["Sb", "1b", 0.5, 0.5, 0], ["Sb", "2g", 0, 0.5, 0.6143]], "relaxed_in": "r²SCAN", "starting_structure": "a calculated one, made by putting other elements into a structure from the Materials Project or the Crystallography Open Database and relaxing it with the learned potential PET-OMat"}, "ground_state": {"method": "r²SCAN", "program": "dft", "energy_above_hull_meV_per_atom": 37, "magnetic_order": "none"}, "notes_on_the_results": {"notes": ["The gradients are for atoms at rest. Vzz is the tensor's principal value of largest size, in 10²¹ V/m², and η its asymmetry. C_Q is the size of eQVzz/h, for ¹²¹Sb, which has spin 5/2 and Q = −543 mb (Stone, IAEA, INDC(NDS)-0833, 2021). A site's number counts its element's sites in the structure's order. None is given as a value, since a gradient at Sb didn't settle.", "At Sb1, Vzz = −22.1 along c and η = 0, so ¹²¹Sb has C_Q = 290 MHz and its highest NQR line at 87.1 MHz.", "The gradient at Sb2 didn't settle, since its Vzz of about −0.65 changes by 0.30 on a coarser mesh of k-points.", "By Löwdin's projections, Sb1's p orbital along the axis of Vzz holds 1.32 electrons, and the two across it 1.04 each on average. These counts move charge from anions to cations, so they compare only between sites with like neighbours, and to about 0.03 electron. In our tests such counts followed large changes of a gradient, but not always those of about 10%.", "Vzz at other sites: Hf −9.52, Sn −26.0.", "At another element's site that isn't called unsure, a coarser mesh of k-points may change the gradient by up to a quarter, or by 0.04 × 10²¹ V/m² where it is small."]}, "run_times": {"this_property": ["r²SCAN single point with electric field gradients (6 atoms, 2,700 k-points): 17 s on 16 vCPUs (AMD EPYC).", "r²SCAN single point with electric field gradients (6 atoms, 1,210 k-points): 29 s on 4 vCPUs (AMD EPYC).", "r²SCAN single point (6 atoms, 576 k-points): 26 s on 4 vCPUs (AMD EPYC).", "Together these used 8.2 vCPU-minutes."]}}